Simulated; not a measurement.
{"formula": "YN", "space_group": "Fm-3m", "property": "point defect", "of": {"defect": "Y vacancy"}, "method": {"name": "HSE06 supercell at one k-point, with the atoms held where r²SCAN left them after a search in PBEsol, and corrected for its size", "program": "VASP 6.6.1, with our DFT code for the band gap and the permittivities, and pydefect 0.10.1 for the correction", "known_error": "This sort of defect wasn't checked systematically, but donors' levels deeper than 0.1 eV were 0.3 eV from measured ones on average, and anion vacancies' 0.5 eV."}, "notes": ["At a charge of −1 or above, the vacancy's holes can bond the anions around it in many ways. So further starting structures brought those anions together, or moved one towards the empty site. The most promising new structures, if any, were also relaxed in r²SCAN, and count where it finds them clearly lower. A still lower one isn't ruled out.", "Only the nearest neighbours are listed, so longer bonds may be left out."], "caution": "Some of these results are doubtful; see the notes after them.", "structure": {"cell": {"a": 4.896}, "sites": [["Y", "4a", 0, 0, 0], ["N", "4b", 0.5, 0.5, 0.5]], "relaxed_in": "r²SCAN", "starting_structure": "a measured one from the Crystallography Open Database"}, "values": {"host_band_gap_eV": 1.1, "stable_charges": null, "transition_levels": [{"charges": "+3/-3", "above_valence_band_eV": null, "below_conduction_band_eV": null}]}, "ground_state": {"method": "r²SCAN", "program": "our DFT code", "energy_above_hull_meV_per_atom": 0, "magnetic_order": "none"}, "notes_on_the_results": {"notes": ["Charges from +3 to −3 were calculated, in a supercell of 54 atoms whose images lie 10.4 Å apart. There, at one mean-value k-point, away from Γ, VASP relaxed 25 defect structures with PBEsol, and then, with r²SCAN, the best at each charge that the defect held. A relaxation stops, often at its first step in the second functional, once it is predicted to gain under 4 meV more in the first or 8 meV in the second, and that gain is counted. One that runs out of steps may have up to 50 meV left. The size correction (after Kumagai and Oba) uses a static permittivity of 79.", "VASP then ran HSE06 on seven of the defect's structures and on the perfect cell, with the atoms held. Those are the states that were stable in r²SCAN or might become so, and the hybrid hasn't tested any other charge. The valence-band top is the perfect cell's highest level, moved by r²SCAN's step from its k-point to the true top, and the gap of 1.1 eV is HSE06's by our DFT code.", "As the Fermi level rises through the gap, the defect's charge seems to go from +3 to −3. (+3/−3) isn't settled: at a charge of −1, a further hole may well be held like the one before it, but this method can't show by how much. The charge of +3 may not be stable at all, since the state at a charge of −1 may lie lower.", "Counting from the valence-band top, the study from r²SCAN's energies, in the same gap, has (+3/−3) unsettled at 0.51 eV. Not all of that study's levels are settled.", "At a charge of −3, its 6 nearest N (at first 2.45 Å away) move about 0.2 Å outwards. At a charge of +3, one N atom nearby moves 2.2 Å, and then has 2 N at 1.33 to 1.36 Å.", "At a charge of +3, HSE06 leaves a force of 1.2 eV/Å, net of any in the perfect cell, on an atom, so that state might gain up to some tenths of an eV by relaxing.", "These further numbers aren't settled. By HSE06's own states, at +3, +2, +1, 0, −1, −2 and −3, (−1/−2) lies 1.61 eV inside the valence band, and (+3/−3) lies 0.52 eV below the conduction-band bottom. The energy of so spread a hole depends on the cell. At its one k-point, the perfect crystal's highest filled level lies 0.32 eV below the valence-band top, and the hole gains up to 0.17 eV by exchange with itself.", "The remaining notes are on the crystal's structure and ground state.", "At its size, the gap in r²SCAN is typically 20 to 40% too narrow, by our tests, and can be under half the real one."]}, "run_times": {"this_property": ["Our DFT code, r²SCAN single point (2 atoms, 7×7×7 k-mesh): 4 s on 4 vCPUs (AMD EPYC).", "Our DFT code, HSE06 single point (2 atoms, 8×8×8 k-mesh): 4 s on 16 vCPUs (AMD EPYC).", "Our DFT code, r²SCAN single point with band energies (2 atoms, 9×9×9 k-mesh, bands at 4 k-points): 7 s on 4 vCPUs (Intel Xeon).", "Our DFT code, r²SCAN DFPT Γ-point phonons, permittivity and Born charges with their ground state (2 atoms, 9×9×9 k-mesh, 15×15×15 k-mesh for the density and further k-points of its own for the field's response): 22 s on 4 vCPUs (Intel Xeon).", "pydefect, finite-size charge corrections, 38 runs: 2 to 4 s each on 4 vCPUs, summing to 88 s.", "Its runs, timed or not, include those on the perfect crystal, and the semilocal search for the defect's structures."]}}